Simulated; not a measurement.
{"property": "core-level binding energies and their shifts (XPS)", "surface": "bare Co(0001)", "species": "SOCl2 (thionyl chloride), after a reaction on the surface. It is split into S (bonded to the surface's Co), O (bonded to the surface's Co) and 2 × Cl (bonded to the surface's Co). Within the adsorbate 1 S–O and 2 S–Cl bonds opened.", "structure_from": "r²SCAN+rVV10 in our DFT code relaxed it, after a search with a learned potential. That search was for the whole adsorbate and met this product on the way, so other products may lie lower, and the barrier to it wasn't calculated. In that functional it lies at -7.91 eV from the clean slab and the free adsorbate.", "series": ["Core levels of the products of the adsorption of chlorinating gases on bare Co(0001), changing the gas", "Core levels of the products of the adsorption of compounds of S on bare Co(0001), changing the ligands", "Core levels of the products of the adsorption of SOCl2 on the close-packed faces of bare metals, changing the metal", "Core levels of the products of the adsorption of SOCl2 on the metals, nitrides and oxides that meet in selective deposition, changing the surface"], "slab": "The slab was cut from the bulk crystal, with 4 atomic layers. The lowest 2 are held at the bulk's places. Here its cell has 64 Co, S, O and 2 Cl in all, on 0.84 nm², which makes 1.19 of the added species per nm².", "definition": "A binding energy is the energy that takes one electron out of that atom's core shell, with the other electrons relaxed and the nuclei held, as in the main line of an X-ray photoelectron spectrum (XPS). It counts from the Fermi level. For a shift from a gas, the clean face's work function is added. A shift is this line less the other, so that a positive one is a higher binding energy. Its initial-state part is the change in the depth of the shell's Kohn–Sham level without a hole, and its final-state part is the rest, which is negative where the hole is better screened. Satellites, multiplets and vibrations are left out.", "method": "Plane-wave PAW DFT in VASP 6.6.1, in r²SCAN, RPBE and PBEsol, all on that one structure, with a cutoff of 450 eV, real-space projectors, Gaussian smearing of 0.15 eV, a shifted 3×3 mesh, and the Coulomb kernel cut off across the vacuum. The PAW files are Co, S_GW, O and Cl_GW. Each energy is the difference of two self-consistent total energies, with and without the hole (ΔSCF). The hole is spherical and has no spin, and the rest of the core is frozen. The runs are spin-polarised, with a free moment. The electron goes to the Fermi level. Our own classical correction, for a charge and its mirror image with the calculated dipole, takes out the repulsion of the hole's periodic images. Charges are Bader's, from critic2, and count the hole's own. They're only a rough guide to a shift, since a hole makes its atom's basin swell, and the border between two atoms of one element moves easily. So a species' gain of Bader electrons overstates what the hole draws from the slab, most of all where its atom is bonded to the surface. A bond here is a distance within about 0.4 Å of the sum of two covalent radii.", "scale": "The calculation gives only differences, so each functional is made to match one measured line of each element, which no shift depends on: Cl 2p3/2 at 207.39 eV in HCl gas (as given by Beach, 1985); S 2p3/2 at 170.2 eV in H2S gas (as given by Jolly, 1980); O 1s at 539.9 eV in H2O gas (as given by Ozaki et al., 2016); Co 2p3/2 at 778.06 eV from the Fermi level in CoTe₂ (as given by Shelke et al., 2025).", "known_errors": "Our lab check was on faces of metals, clean and with atoms or small molecules. r²SCAN missed 19 measured shifts of the substrate's own top atoms by 0.07 eV on average, or 20% of their mean size (RPBE by 0.06 eV and PBEsol by 0.06 eV), and by 0.1 at most, and had the right sign in 15 of the 15 of 0.2 eV or more. It missed 34 binding energies by 0.20 eV on average, or 0.05% (RPBE by 0.26 eV and PBEsol by 0.27 eV), and by 0.7 at most. In a change of those from one species or surface to another it missed by 0.29 eV, or 23% of the changes' mean size. That met our own marks. The scale of Co is set in a metallic crystal, and carries over to other materials less well. On such scales r²SCAN's binding energies of gases were off from measurements by -0.1 to +0.1 eV for Sn, -1.2 to -0.3 eV for Ti, -1.1 to -0.3 eV for Cr, +0.3 to +0.4 eV for Fe and +0.2 to +0.9 eV for Co (at most 0.3%), and no other element was tested. A distance between such a line and another element's has that error too, and shifts between like compounds should be surer. On the molecules by which we chose the PAW files, r²SCAN's shifts differed on average from those of all-electron PySCF, whose whole core relaxes, by 0.09 eV for Cl (3%; 7 molecules; 0.03 eV in the final-state part alone), 0.29 eV for S (6%; 6 molecules; 0.05 eV in the final-state part alone), 0.03 eV for O (2%; 8 molecules; 0.05 eV in the final-state part alone) and 0.04 eV for Co (5%; 2 molecules; 0.17 eV in the final-state part alone). In tests on Al, Cu or Ru, a line moved by 0.02 eV on average and 0.07 at most with the holes twice as far apart, at the same coverage (6 holes, in PBEsol); by 0.01 eV on average and 0.02 at most with a finer k-mesh (6 holes, in PBEsol); by 0.04 eV on average and 0.14 at most with a cutoff of 600 eV and exact projectors (6 holes, in r²SCAN). At the top of a tall species the holes' distance moved one by 0.11 eV. No thicker slab of a metal was tested. No shift of a surface species from a free molecule was checked against measurements, and such a one also has the error of the face's vacuum level. The lines are for this coverage, and include the field of the species in the other cells. In three PBEsol tests outside metals, a quarter of the coverage moved a line by 0.14 to 0.37 eV, or 14 to 27% of the species' change to the vacuum level. A line also depends on its structure: bonds 0.02 Å shorter moved one molecule's Hf 4f by 0.22 eV.", "substrate": {"about": "Its own lines are of a hole in a supercell of 36 atoms of the bulk crystal, at the slab's calculated lattice. The scales' crystals have lattices of their own, so even a pure metal's line can differ a little from the one that sets its scale.", "binding_energy_eV": {"Co 2p3/2": {"r²SCAN": 778.42, "RPBE": 778.29, "PBEsol": 778.35}}, "clean_face's_work_function_eV": {"r²SCAN": 5.01, "RPBE": 4.78, "PBEsol": 5.1}, "work_function_with_the_species_in_r²SCAN_eV": 5.32}, "lines": [{"line": "Cl 2p3/2", "atom": "Cl1", "which_is": "Cl, bonded to 3 Co of the surface", "atoms_like_it_with_itself": 2, "bond_lengths_ang": {"surface Co": [2.31, 2.33, 2.36]}, "height_over_the_clean_face's_outermost_heavy_atom_ang": 1.9, "binding_energy_eV": {"r²SCAN": 198.6, "RPBE": 198.63, "PBEsol": 198.64}, "shifts": [{"from": "free SOCl2's Cl bonded to S", "eV": {"r²SCAN": -2.81, "RPBE": -2.92, "PBEsol": -2.68}, "initial-state_part_in_r²SCAN_eV": -0.02, "final-state_part_in_r²SCAN_eV": -2.79}], "in_r²SCAN": {"bader_charge_without_and_with_the_hole_e": [-0.53, -0.04], "species'_gain_of_bader_electrons_with_the_hole": 0.58, "correction_for_the_hole's_images_already_included_eV": -0.01}}, {"line": "S 2p3/2", "atom": "S2", "which_is": "S, bonded to 3 Co of the surface", "atoms_like_it_with_itself": 1, "bond_lengths_ang": {"surface Co": [2.18, 2.19, 2.21]}, "height_over_the_clean_face's_outermost_heavy_atom_ang": 1.7, "binding_energy_eV": {"r²SCAN": 160.81, "RPBE": 160.95, "PBEsol": 161.07}, "shifts": [{"from": "free SOCl2's S bonded to O and 2 Cl", "eV": {"r²SCAN": -8.57, "RPBE": -8.35, "PBEsol": -7.99}, "initial-state_part_in_r²SCAN_eV": -4.52, "final-state_part_in_r²SCAN_eV": -4.05}], "in_r²SCAN": {"bader_charge_without_and_with_the_hole_e": [-0.59, -0.52], "species'_gain_of_bader_electrons_with_the_hole": 0.95, "moment_without_and_with_the_hole_muB": [0.11, 0.07], "correction_for_the_hole's_images_already_included_eV": 0.0}}, {"line": "O 1s", "atom": "O3", "which_is": "O, bonded to 3 Co of the surface", "atoms_like_it_with_itself": 1, "bond_lengths_ang": {"surface Co": [1.85, 1.85, 1.86]}, "height_over_the_clean_face's_outermost_heavy_atom_ang": 1.2, "binding_energy_eV": {"r²SCAN": 529.2, "RPBE": 529.44, "PBEsol": 529.67}, "shifts": [{"from": "free SOCl2's O bonded to S", "eV": {"r²SCAN": -4.92, "RPBE": -4.79, "PBEsol": -4.42}, "initial-state_part_in_r²SCAN_eV": -0.92, "final-state_part_in_r²SCAN_eV": -4.0}], "in_r²SCAN": {"bader_charge_without_and_with_the_hole_e": [-0.96, -0.7], "species'_gain_of_bader_electrons_with_the_hole": 0.77, "moment_without_and_with_the_hole_muB": [0.21, 0.1], "correction_for_the_hole's_images_already_included_eV": 0.0}}, {"line": "Co 2p3/2", "atom": "Co4", "which_is": "surface Co bonded to 9 Co, and to O of the species", "atoms_like_it_with_itself": 3, "bond_lengths_ang": {"Co": "2.41 to 2.53", "species O": [1.85]}, "height_over_the_clean_face's_outermost_heavy_atom_ang": 0.0, "doubt": "The atom has a moment, so its measured line is split by the hole's spin, and this is only about the mean of those parts.", "binding_energy_eV": {"r²SCAN": 778.5, "RPBE": 778.31, "PBEsol": 778.36}, "shifts": [{"from": "the substrate's own line", "eV": {"r²SCAN": 0.08, "RPBE": 0.02, "PBEsol": 0.0}, "initial-state_part_in_r²SCAN_eV": 0.05, "final-state_part_in_r²SCAN_eV": 0.03}], "in_r²SCAN": {"bader_charge_without_and_with_the_hole_e": [0.29, 0.13], "moment_without_and_with_the_hole_muB": [1.91, 0.58], "correction_for_the_hole's_images_already_included_eV": 0.0}}, {"line": "Co 2p3/2", "atom": "Co5", "which_is": "surface Co bonded to 9 Co, and to Cl of the species", "atoms_like_it_with_itself": 6, "bond_lengths_ang": {"Co": "2.41 to 2.48", "species Cl": [2.33]}, "height_over_the_clean_face's_outermost_heavy_atom_ang": 0.0, "doubt": "The atom has a moment, so its measured line is split by the hole's spin, and this is only about the mean of those parts.", "binding_energy_eV": {"r²SCAN": 778.26, "RPBE": 778.11, "PBEsol": 778.17}, "shifts": [{"from": "the substrate's own line", "eV": {"r²SCAN": -0.16, "RPBE": -0.18, "PBEsol": -0.18}, "initial-state_part_in_r²SCAN_eV": -0.16, "final-state_part_in_r²SCAN_eV": 0.0}], "in_r²SCAN": {"bader_charge_without_and_with_the_hole_e": [0.13, 0.0], "moment_without_and_with_the_hole_muB": [1.84, 0.53], "range_of_the_like_atoms'_initial-state_shifts_from_this_one_eV": [-0.02, 0.03], "correction_for_the_hole's_images_already_included_eV": 0.0}}, {"line": "Co 2p3/2", "atom": "Co6", "which_is": "surface Co bonded to 9 Co, and to S of the species", "atoms_like_it_with_itself": 3, "bond_lengths_ang": {"Co": "2.41 to 2.51", "species S": [2.21]}, "height_over_the_clean_face's_outermost_heavy_atom_ang": 0.1, "doubt": "The atom has a moment, so its measured line is split by the hole's spin, and this is only about the mean of those parts.", "binding_energy_eV": {"r²SCAN": 778.29, "RPBE": 778.17, "PBEsol": 778.22}, "shifts": [{"from": "the substrate's own line", "eV": {"r²SCAN": -0.13, "RPBE": -0.12, "PBEsol": -0.13}, "initial-state_part_in_r²SCAN_eV": -0.09, "final-state_part_in_r²SCAN_eV": -0.04}], "in_r²SCAN": {"bader_charge_without_and_with_the_hole_e": [0.14, 0.0], "moment_without_and_with_the_hole_muB": [1.78, 0.45], "range_of_the_like_atoms'_initial-state_shifts_from_this_one_eV": [-0.03, 0.03], "correction_for_the_hole's_images_already_included_eV": 0.0}}], "agreement_of_the_functionals": {"shifts_whose_sign_they_agree_on": 5, "shifts_whose_sign_they_disagree_on": 0, "other_shifts_within_0.1_eV_of_zero_in_one_or_more": 1, "their_mean_span": "0.24 eV, or 9% of the shifts' mean size"}, "clean_face's_top_atoms'_binding_energies_in_r²SCAN_eV": ["Co bonded to 9 Co, 0.0 Å deep: 778.28", "Co bonded to 12 Co, 1.9 Å deep: 778.47"], "structure": {"about": "In Å, with z along the outward normal. The atoms with lines are numbered, and the rest of the species and the slab's nearest atoms follow.", "cell_ang": [[9.853, 0.0, 0.0], [-4.927, 8.533, 0.0], [0.0, 0.0, 18.0]], "atoms": ["Cl1 0.00 0.00 0.00", "S2 -2.47 2.96 -0.16", "O3 -6.20 2.20 -0.68", "Co4 -7.46 1.49 -1.83", "Co5 -3.72 -0.64 -1.82", "Co6 -2.52 1.48 -1.80", "Cl -4.97 -1.35 0.01", "Co -6.21 3.67 -1.81", "Co -4.93 1.47 -1.81", "Co -1.23 3.63 -1.81", "Co -3.72 3.68 -1.81", "Co 1.23 -0.68 -1.84", "Co -4.95 -2.78 -1.81", "Co -1.31 -0.66 -1.82", "Co -6.20 -0.69 -1.85", "Co -0.02 1.52 -1.81", "Co -7.42 0.07 -3.78", "Co -3.74 -2.06 -3.78", "Co -3.73 2.21 -3.76", "Co -2.50 0.07 -3.78", "Co -8.67 2.19 -3.80", "Co -4.97 0.08 -3.78", "Co -1.27 2.20 -3.76", "Co -6.20 2.20 -3.80", "Co -2.47 -2.78 -1.91", "Co -8.69 3.65 -1.93", "Co -7.46 -2.78 -1.91", "Co -0.04 -2.79 -1.91", "Co -0.04 0.07 -3.77", "Co -1.27 -2.05 -3.81", "Co -6.19 -2.06 -3.79"]}, "run_times": ["the ground state of a slab in VASP, in PBEsol and then RPBE and then r²SCAN (68 atoms): 5,438 s on 16 vCPUs (AMD EPYC).", "a core hole of a slab in VASP, in PBEsol and then RPBE and then r²SCAN, 6 runs (68 atoms): 3,167 to 6,387 s each on 16 vCPUs (AMD EPYC, Intel Xeon)."]}